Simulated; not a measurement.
{"formula": "Na2HgSe2", "space_group": "I4/mmm", "property": "Bader charges", "method": {"name": "r²SCAN+rVV10, with Bader's analysis of the density", "program": "our DFT code", "known_error": "In our tests on over 100 crystals, our DFT code's and VASP's mean charges of an element differed by 0.01 e in the median, and by about 0.3 e at most, in perchlorates, where our DFT code's match a calculation with all the electrons."}, "notes": ["A Bader charge is not an oxidation state: in a salt it's usually smaller, and in an alloy it also counts how the atoms share the space.", "Our own script averages the atoms' charges, and gives any maximum of the density on a bond between two like atoms of a non-metal or metalloid to those atoms.", "The values leave out spin–orbit coupling.", "The remaining notes are on the crystal's structure and ground state.", "The gap in r²SCAN+rVV10 is typically 20 to 30% too narrow, by our tests.", "With spin–orbit coupling a gap in r²SCAN+rVV10 is usually too narrow, so it needn't be nearer the real one than the gap without."], "values": {"mean_charges_e": {"Na": 0.85, "Hg": 0.23, "Se": -0.97}, "mean_basin_volumes_Å3": {"Na": 10.4, "Hg": 37.5, "Se": 41.8}}, "structure": {"cell": {"a": 4.204, "c": 16.246}, "sites": [["Na", "4e", 0, 0, 0.3345], ["Hg", "2a", 0, 0, 0], ["Se", "4e", 0, 0, 0.1494]], "relaxed_in": "r²SCAN+rVV10", "starting_structure": "a calculated one, made by putting other elements into a structure from the Materials Project or the Crystallography Open Database and relaxing it with the learned potential PET-OMat"}, "ground_state": {"method": "r²SCAN+rVV10", "program": "our DFT code", "energy_above_hull_meV_per_atom": 38, "magnetic_order": "none"}, "notes_on_the_results": {"notes": ["The remaining notes are on the crystal's structure and ground state.", "The crystal lies 38 meV per atom above another structure of this formula, one built by analogy with a form of Na₂HgS₂, in space group Pbca."]}, "run_times": {"this_property": ["Our DFT code, r²SCAN+rVV10 single point with Bader charges (5 atoms, 243 k-points): 17 s on 4 vCPUs (Intel Xeon)."]}}